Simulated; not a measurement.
{"formula": "KVCl4", "space_group": "I-4", "property": "effective masses", "method": {"name": "r²SCAN+U+rVV10 without spin–orbit coupling or phonons, as the bare bands' conductivity masses, averaged over each edge's carriers at 300 K", "program": "The DFT code and BoltzTraP2 26.3.1"}, "notes": ["A carrier's mass is the harmonic mean over directions.", "The distance to the next band is the least at one k-point, among the states within 0.1 eV of the edge.", "A density-of-states mass is that of one band with both spins which would hold as many carriers.", "The moments are held in their order, which a real crystal may have lost at 300 K. Another order, even of nearly the same energy, can halve or double a heavy mass.", "These masses can depend strongly on the U, and with the same U two codes differed by a quarter in one of our tests. Real carriers in such a crystal may hop as small polarons, which are left out.", "Coordinates of k are in the reciprocal axes of the conventional cell.", "The remaining notes are on the crystal's structure and ground state.", "In our tests on five chlorides and bromides, the gap in r²SCAN with a U was up to 1.5 eV too narrow.", "r²SCAN+U+rVV10 can choose the wrong magnetic order, or give one to a crystal that really has none."], "caution": "Some of these results are doubtful; see the notes after them.", "values": {"electron_mass_mₑ": 8.4, "electron_masses_by_direction_mₑ": {"in the ab plane": 7.1, "along c": 13}, "electron_density_of_states_mass_mₑ": 8.5, "effective_density_of_conduction_states_at_300_K_per_cm3": 6.2e+20, "conduction_bottom_at": "zone-boundary point k = (0.5, 0.5, 0)", "distance_to_the_next_conduction_band_of_its_spin_eV": 0.0, "distance_to_the_conduction_bottom_of_the_other_spin_eV": 0.83, "hole_mass_mₑ": 7.1, "hole_masses_by_direction_mₑ": {"in the ab plane": 8.6, "along c": 5.2}, "hole_density_of_states_mass_mₑ": 6.9, "effective_density_of_valence_states_at_300_K_per_cm3": 4.6e+20, "valence_top_at": "near k = (0, 0, 0.27)", "distance_to_the_next_valence_band_of_its_spin_eV": 0.08, "distance_to_the_valence_top_of_the_other_spin_eV": 1.63}, "structure": {"cell": {"a": 7.886, "c": 5.351}, "sites": [["K", "2a", 0, 0, 0], ["V", "2c", 0, 0.5, 0.25], ["Cl", "8g", 0.1222, 0.3006, 0.4845]], "relaxed_in": "r²SCAN+U+rVV10 (U = 1 eV on V)", "starting_structure": "a calculated one from the Alexandria database"}, "ground_state": {"method": "r²SCAN+U+rVV10", "program": "dft", "energy_above_hull_meV_per_atom": 100, "magnetic_order": "ferromagnetic", "kind_of_order_is_decided_in_this_method": false}, "notes_on_the_results": {"notes": ["The remaining notes are on the crystal's structure and ground state.", "The magnetic order is undecided, since the lowest states are too close to rank with confidence.", "The gap depends on the order: in r²SCAN+U+rVV10 and on the same k-points, another state, with opposed spins and no net moment, has a gap that is 0.10 eV wider."], "on_the_method": {"known_error": "We have no test on magnets or on bands as narrow as its electrons' and holes', whose masses depend strongly on the functional and the U, and whose real carriers often hop as small polarons."}}, "run_times": {"this_property": ["r²SCAN+U+rVV10 single point with band energies, 4 runs (6 atoms, 256 k-points, spin-polarised): from 30 s (bands at 50 k-points) to 55 s (bands at 320 k-points) on 16 vCPUs (AMD EPYC), summing to 3.1 min.", "r²SCAN+U+rVV10 single point with band energies (6 atoms, 256 k-points, bands at 1 k-point, spin-polarised): 66 s on 4 vCPUs (Intel Xeon).", "BoltzTraP2, band interpolation and Boltzmann transport (6 atoms, 5 bands, 296 irreducible k-points): 6 s on 4 vCPUs (AMD EPYC).", "Together these used 55 vCPU-minutes."]}}